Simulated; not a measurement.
{"formula": "Cs2In2Bi2O", "space_group": "C2/m", "property": "refractive index and optical absorption", "method": {"name": "r²SCAN with spin–orbit coupling, by independent particles, with the shift that would give HSE06's gap without the coupling, and without excitons, local fields or phonons", "program": "dft", "known_error": "In our tests it missed 15 measured gaps of compounds of Tl, Pb or Bi by 0.4 eV on average, mostly too low, and eight refractive indices were 4% too high."}, "notes": ["Each transition is smeared by 0.1 eV, which limits how well an onset is placed.", "The remaining notes are on the crystal's structure and ground state.", "The ground state's two gaps alone don't show whether spin–orbit coupling has inverted the bands.", "Without spin–orbit coupling, the gap in r²SCAN+rVV10 of a compound of Pb, Bi or Po can be far wider than the real one, as it is in PbTe and Bi₂Te₃.", "With spin–orbit coupling a gap in r²SCAN+rVV10 is usually too narrow, unless the bands are inverted, so it needn't be nearer the real one than the gap without."], "structure": {"cell": {"a": 13.781, "b": 4.734, "c": 8.656, "beta": 121.93}, "sites": [["Cs", "4i", 0.4546, 0, 0.7104], ["In", "4i", 0.1697, 0, 0.0645], ["Bi", "4i", 0.1918, 0, 0.7358], ["O", "2a", 0, 0, 0]], "relaxed_in": "r²SCAN+rVV10", "starting_structure": "a calculated one from the Alexandria database"}, "values": {"refractive_index_at_long_wavelengths": 3.38, "electronic_permittivity": 11.4, "refractive_index_at_589_nm": 3.08, "refractive_index_at_589_nm_by_polarisation": {"along b": 3.41, "perpendicular to the bc plane": 2.89, "along c": 3.23}, "birefringence_at_long_wavelengths": 1.244, "birefringence_at_589_nm": 0.519, "abbe_number": null, "onset_of_direct_absorption_at_1_per_μm_eV": 0.43, "onset_above_band_gap_eV": 0.0, "onset_of_direct_absorption_at_10_per_μm_eV": 1.63, "direct_absorption_at_589_nm_per_μm": 38, "efficiency_of_an_ideal_solar_cell_0.5_μm_thick_by_direct_absorption_percent": 10.3}, "ground_state": {"method": "r²SCAN+rVV10", "program": "dft", "energy_above_hull_meV_per_atom": 21, "magnetic_order": "none"}, "notes_on_the_results": {"notes": ["Every transition is moved up by 0.18 eV, which without the coupling would make the least direct gap 0.91 eV, as in HSE06. The coupling narrows r²SCAN's least direct gap by 0.48 eV, to 0.25 eV, which the shift makes 0.43 eV. The band gap is taken as 0.43 eV too, since the change in r²SCAN's would leave the one in HSE06 at 0.47 eV, above that direct gap.", "Some polarisation reaches 1 per μm at 0.43 eV, and at 0.98 eV all of them do, a spread of 0.56 eV. The first polarisation lies along b and the last at 4° from a, 90° apart. In between, the strongest absorption falls back to 0.60 per μm, at 0.58 eV.", "Up to 7 eV, the mean ε₂, smoothed by 0.1 eV, has peaks of 3.7 at 0.8 eV, 11 at 2.0 eV and 8.7 at 4.1 eV.", "Light of 589 nm lies above the direct gap, so the index there is the real part of a complex one, which we haven't tested and which can change fast with the wavelength. The mean index doesn't rise from 656 nm to 486, where it is 3.78 and 2.67, so it has no Abbe number.", "Sunlight (AM1.5G) offers 66.8 mA/cm² above the band gap of 0.43 eV, of which a film 500 nm thick on a mirror, with no reflection at its front, absorbs 63.4. With only the radiative loss of a perfect absorber with that gap, a film's efficiency would be 10.3%.", "Without the coupling, by the same functional and shift, absorption would reach 1 per μm at 1.01 eV, which is 0.16 eV above its band gap of 0.85 eV; the spread between polarisations would be 0.56 eV; at 589 nm the absorption would be 22 per μm and the index 3.72; a film's efficiency would be 25.4%."]}, "run_times": {"this_property": ["r²SCAN single point, 2 runs (7 atoms): 14 s (45 k-points) and 24 s (192 k-points) on 4 vCPUs (Intel Xeon).", "r²SCAN single point with band energies (7 atoms, 108 k-points, bands at 178 k-points): 11 s on 16 vCPUs (Intel Xeon).", "r²SCAN single point with band energies, 2 runs (7 atoms, 108 k-points): 22 s (bands at 22 k-points) and 33 s (bands at 10 k-points) on 4 vCPUs (Intel Xeon).", "HSE06 single point with band energies (7 atoms, 72 k-points, bands at 6 k-points): 35 s on 16 vCPUs (Intel Xeon).", "r²SCAN+SOC single point with band energies (7 atoms, 72 k-points, with a search for the band edges over many further k-points): 20 s on 16 vCPUs (AMD EPYC).", "r²SCAN+SOC ground state and band symmetries (7 atoms, 6×6×6 k-mesh): 66 s on 16 vCPUs (Intel Xeon).", "r²SCAN+SOC single point with independent-particle optics (7 atoms, 225 k-points, 1,800-point k-mesh for the optics, 164 bands): 11 min on 16 vCPUs (Intel Xeon).", "r²SCAN single point with independent-particle optics (7 atoms, 225 k-points, 1,800-point k-mesh for the optics, 82 bands): 84 s on 16 vCPUs (AMD EPYC).", "r²SCAN single point with independent-particle optics (7 atoms, 144 k-points, 82 bands, k·p interpolation between the k-points): 2.8 min on 4 vCPUs (Intel Xeon).", "Together these used 4.1 vCPU-hours."]}}